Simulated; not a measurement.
{"formula": "Sr2NiPt4Ge3", "space_group": "P-4m2", "property": "band gap", "method": {"name": "HSE06, without phonons or spin–orbit coupling", "program": "dft", "known_error": "In our tests HSE06 closed several narrow gaps, of up to 0.3 eV, and an optical one of 0.75 eV. A zero can also be false where the real crystal has a lower symmetry."}, "notes": ["The remaining notes are on the crystal's structure and ground state.", "r²SCAN can give a metal moments that are too large, or that the real one lacks, and can choose the wrong order."], "caution": "The crystal's structure or ground state is in some doubt; see the notes after the results.", "values": {"band_gap_eV": 0.0}, "structure": {"cell": {"a": 4.347, "c": 10.149}, "sites": [["Sr", "2g", 0, 0.5, 0.2429], ["Ni", "1a", 0, 0, 0], ["Pt", "1c", 0.5, 0.5, 0.5], ["Pt", "1d", 0, 0, 0.5], ["Pt", "2g", 0, 0.5, 0.8744], ["Ge", "1b", 0.5, 0.5, 0], ["Ge", "2g", 0, 0.5, 0.6295]], "relaxed_in": "r²SCAN", "starting_structure": "a calculated one from the Alexandria database"}, "ground_state": {"method": "r²SCAN", "program": "dft", "energy_above_hull_meV_per_atom": 48, "band_gap_eV": 0.0, "band_gap_with_spin_orbit_eV": 0.0, "magnetic_order": "antiferromagnetic"}, "notes_on_the_results": {"notes": ["The remaining notes are on the crystal's structure and ground state.", "In its magnetic order, a distortion shifts atoms by up to 0.03 Å, which is averaged out in the structure that is given."]}, "run_times": {"this_property": ["HSE06 single point with band energies (20 atoms, 54 k-points, bands at 10 k-points, spin-polarised): 3.1 min on 32 vCPUs (AMD EPYC).", "HSE06 single point (20 atoms, 54 k-points, spin-polarised): 3.5 min on 16 vCPUs (AMD EPYC).", "Together these used 2.6 vCPU-hours."]}}